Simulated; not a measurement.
{"formula": "MgMn3(P2O7)2", "space_group": "P2_1/c", "property": "effective masses", "method": {"name": "r²SCAN+U without spin–orbit coupling or phonons, as the bare bands' conductivity masses, averaged over each edge's carriers at 300 K", "program": "The DFT code and BoltzTraP2 26.3.1"}, "notes": ["A carrier's mass is the harmonic mean over directions.", "The distance to the next band is the least at one k-point, among the states within 0.1 eV of the edge.", "A density-of-states mass is that of one band with both spins which would hold as many carriers.", "The moments are held in their order, which a real crystal may have lost at 300 K. Another order, even of nearly the same energy, can halve or double a heavy mass.", "Values are capped at 50 mₑ. A heavier mass is only rough, and the interpolation's noise can make it far too light.", "These masses can depend strongly on the U, and with the same U two codes differed by a quarter in one of our tests. Real carriers in such a crystal may hop as small polarons, which are left out.", "Coordinates of k are in the reciprocal axes of the conventional cell.", "The remaining notes are on the crystal's structure and ground state.", "In our tests on oxides of divalent Mn or Ni, the gap in r²SCAN with a U was mostly too narrow, by up to 1.8 eV.", "r²SCAN+U can choose the wrong magnetic order, or give one to a crystal that really has none."], "caution": "Some of these results are doubtful; see the notes after them.", "structure": {"cell": {"a": 7.426, "b": 7.406, "c": 9.84, "beta": 113.52}, "sites": [["Mg", "2a", 0, 0, 0], ["Mn", "2b", 0.5, 0, 0], ["Mn", "4e", 0.3105, 0.1231, 0.4784], ["P", "4e", 0.0882, 0.1001, 0.6973], ["P", "4e", 0.3553, 0.7039, 0.1824], ["O", "4e", 0.1204, 0.5599, 0.8279], ["O", "4e", 0.1222, 0.2497, 0.6047], ["O", "4e", 0.1619, 0.5838, 0.1484], ["O", "4e", 0.2132, 0.1214, 0.8651], ["O", "4e", 0.2817, 0.6198, 0.6002], ["O", "4e", 0.4744, 0.5978, 0.1148], ["O", "4e", 0.4593, 0.7144, 0.3501]], "relaxed_in": "r²SCAN+U (U = 1.7 eV on Mn)", "starting_structure": "a calculated one from the Materials Project"}, "values": {"electron_mass_mₑ": 0.55, "electron_masses_by_direction_mₑ": {"at 5° from a": 0.53, "along b": 0.55, "at 5° from the normal to the ab plane": 0.58}, "electron_density_of_states_mass_mₑ": 0.34, "effective_density_of_conduction_states_at_300_K_per_cm3": 5e+18, "conduction_bottom_at": "Γ", "distance_to_the_next_conduction_band_of_its_spin_eV": 0.62, "distance_to_the_conduction_bottom_of_the_other_spin_eV": 0.18, "hole_mass_mₑ": 36, "hole_masses_by_direction_mₑ": {"at 5° from the normal to the bc plane": 21, "along b": 43, "at 5° from c": "over 50"}, "hole_density_of_states_mass_mₑ": 20, "effective_density_of_valence_states_at_300_K_per_cm3": 2.2e+21, "valence_top_at": "zone-boundary point k = (0.5, 0, 0)", "distance_to_the_next_valence_band_of_its_spin_eV": 0.0, "distance_to_the_valence_top_of_the_other_spin_eV": 0.29}, "ground_state": {"method": "r²SCAN+U", "program": "dft", "energy_above_hull_meV_per_atom": 59, "magnetic_order": "ferrimagnetic", "kind_of_order_is_decided_in_this_method": false}, "notes_on_the_results": {"notes": ["The valence band comes within 0.02 eV of its top at Γ too.", "Holes, whose edge lies at the zone-boundary point k = (0.5, 0, 0): 21.3 mₑ at 5° from the normal to the bc plane, 42.8 along b and 71 at 5° from c, with a harmonic mean of 35.6. Their band comes within 0.02 eV of that edge at Γ, where the gap counts as direct. Their density-of-states mass, that of one band with both spins which would hold as many carriers as all their valleys do, is 19.6 mₑ. At the edge's own wavevector, the next band of its spin lies 0.01 eV lower. Among the states within 0.1 eV of the edge, that vertical distance falls to zero. The other spin's edge lies about 0.29 eV lower.", "The interpolation failed our checks on a uniform k-mesh of 120 points, so these masses are from one of 280, with any finer points near the band edges.", "The remaining notes are on the crystal's structure and ground state.", "The magnetic order is undecided, since the lowest states are too close to rank with confidence.", "The gap depends on the order: in r²SCAN+U and on the same k-points, another state, with opposed spins and no net moment, has a gap that is 0.06 eV wider."], "on_the_method": {"known_error": "We have no test on magnets or on bands as narrow as its holes', whose masses depend strongly on the functional and the U, and whose real carriers often hop as small polarons."}}, "run_times": {"this_property": ["r²SCAN+U single point with band energies, 18 runs (44 atoms, 80 k-points, spin-polarised): from 23 s (bands at 1 k-point) to 5.7 min (bands at 160 k-points) on 16 vCPUs, summing to 51 min.", "BoltzTraP2, band interpolation and Boltzmann transport, 2 runs (44 atoms, 10 bands): 6 s (269 irreducible k-points) and 10 s (1,027 irreducible k-points) on 4 vCPUs (Intel Xeon).", "Together these used 13 vCPU-hours."]}}